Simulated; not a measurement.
{"formula": "ZrMoO4", "space_group": "C2/m", "property": "band gap", "method": {"name": "HSE06, without phonons or spin–orbit coupling", "program": "dft", "known_error": "In our one test on a magnet of a 4d or 5d metal HSE06's gap was about 2 eV wider than the measured one, and in 44 magnetic insulators of 3d metals it missed by 0.7 eV on average."}, "notes": ["Those differ slightly, which adds to the error of any difference between the runs, and can by itself fail a check.", "Whether the gap is direct is judged in the zone of the magnetic cell, which is twice as large as the crystal's primitive cell and folds its bands.", "An atomic sphere holds only a third to three quarters of a 4d or 5d ion's spin.", "The remaining notes are on the crystal's structure and ground state.", "The gap in r²SCAN+U may be too narrow, but a U on Mo or W can also open a gap in a crystal that is really a metal.", "r²SCAN+U can choose the wrong magnetic order, or give one to a crystal that really has none.", "With a U, an order of the d orbitals can distort a crystal far more than it really does."], "caution": "Some of these results are doubtful; see the notes after them.", "structure": {"cell": {"a": 6.772, "b": 6.723, "c": 3.236, "beta": 91.34}, "sites": [["Zr", "2a", 0, 0, 0], ["Mo", "2d", 0, 0.5, 0.5], ["O", "4h", 0, 0.1984, 0.5], ["O", "4i", 0.3116, 0, 0.0122]], "relaxed_in": "r²SCAN+U (U = 2.7 eV on Mo)", "starting_structure": "a calculated one from the Alexandria database"}, "values": {"band_gap_eV": 1.69, "gap_type": "indirect, but nearly direct", "least_direct_gap_eV": 1.71, "sizes_of_the_largest_moments_within_atomic_spheres_μB": {"Mo": 1.13}}, "ground_state": {"method": "r²SCAN+U", "program": "dft", "energy_above_hull_meV_per_atom": 67, "band_gap_eV": 1.5, "magnetic_order": "antiferromagnetic"}, "notes_on_the_results": {"notes": ["HSE06 can hold up moments and open a false gap in a compound of a 4d or 5d metal that is really a metal, as many ruthenates and molybdates are.", "The remaining notes are on the crystal's structure and ground state.", "The crystal's relaxation began in space group Cmmm with 6 atoms in the primitive cell, and didn't keep that symmetry.", "A U works against bonds between atoms of Mo or W, and favours moments in their place: in our tests with r²SCAN, it removed the pairs of MoO₂'s measured structure, and took the real La₂Mo₂O₇ from 9 to 67 meV per atom above the hull. Here such atoms have moments and lie near enough to bond, so those moments, the structure and any gap may be false, and the crystal may seem more stable than it is."]}, "run_times": {"this_property": ["HSE06 single point with band energies (12 atoms, 60 k-points, bands at 7 k-points, spin-polarised): 43 s on 16 vCPUs (AMD EPYC).", "PBEsol+U single point, 2 runs (12 atoms, 18 k-points, spin-polarised): 7 to 8 s each on 4 vCPUs (AMD EPYC).", "PBEsol+U search for the lowest filling of the orbitals (12 atoms, 18 k-points, spin-polarised, light settings): 21 s on 4 vCPUs (AMD EPYC).", "HSE06 single point with band energies (12 atoms, 60 k-points, bands at 7 k-points, spin-polarised): 3.5 min on 16 vCPUs (AMD EPYC).", "Together these used 70 vCPU-minutes."]}}